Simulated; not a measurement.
{"formula": "K3TeF7", "space_group": "Cm", "property": "refractive index and optical absorption", "method": {"name": "r²SCAN by independent particles, moved to HSE06's gap, without excitons, local fields, phonons or spin–orbit coupling", "program": "dft", "known_error": "In our tests on 54 crystals with direct gaps over 1.2 eV, it missed the refractive index measured below the gap by 3% on average, while Abbe numbers were about a quarter too high, and absorption near the edge was often only half the measured."}, "notes": ["Coordinates of k are in the reciprocal axes of the conventional cell.", "The remaining notes are on the crystal's structure and ground state.", "The gap of a halide in r²SCAN is typically 25 to 35% too narrow, by our tests.", "With spin–orbit coupling a gap in r²SCAN is usually too narrow, so it needn't be nearer the real one than the gap without."], "caution": "Some of these results are doubtful; see the notes after them.", "values": {"refractive_index_at_long_wavelengths": 1.51, "electronic_permittivity": 2.27, "refractive_index_at_589_nm": 1.53, "refractive_index_at_589_nm_by_polarisation": {"nearly perpendicular to the bc plane": 1.52, "along b": 1.53, "at 3° from c": 1.53}, "birefringence_at_long_wavelengths": 0.012, "birefringence_at_589_nm": 0.014, "abbe_number": 37, "onset_of_direct_absorption_at_1_per_μm_eV": 5.9, "onset_above_band_gap_eV": 0.14, "onset_of_direct_absorption_at_10_per_μm_eV": 5.93, "direct_absorption_at_589_nm_per_μm": 0, "efficiency_of_an_ideal_solar_cell_0.5_μm_thick_by_direct_absorption_percent": 0.0}, "structure": {"cell": {"a": 8.548, "b": 8.496, "c": 6.839, "beta": 124.13}, "sites": [["K", "2a", 0, 0, 0], ["K", "4b", 0.0129, 0.2632, 0.5368], ["Te", "2a", 0.4602, 0, 1.0011], ["F", "2a", 0.1194, 0, 0.7353], ["F", "2a", 0.367, 0, 0.2435], ["F", "2a", 0.6432, 0, 0.9002], ["F", "4b", 0.1448, 0.3443, 0.2479], ["F", "4b", 0.3831, 0.2203, 0.8024]], "relaxed_in": "r²SCAN", "starting_structure": "a calculated one from the Alexandria database"}, "ground_state": {"method": "r²SCAN", "program": "dft", "energy_above_hull_meV_per_atom": 31, "magnetic_order": "none"}, "notes_on_the_results": {"notes": ["Every transition is moved up by 0.94 eV, which makes the least direct gap 5.90 eV, as in HSE06. The band gap in HSE06 is 5.76 eV, and without phonons nothing is absorbed between the two.", "The transition across r²SCAN's least direct gap, at the zone-boundary point k = (0, 0, 0.5), is allowed: its Kane energy 2|p|²/m is 1.49 eV, as a mean over polarisations.", "The polarisations' onsets lie close together: their spread, from where one reaches 1 per μm to where all do, is 0.03 eV.", "Up to 13 eV, the mean ε₂, smoothed by 0.1 eV, has 5 peaks, of which the lowest in energy and the most prominent are 2.9 at 6.3 eV, 1.5 at 8.7 eV, 2.3 at 9.9 eV and 1.2 at 12.1 eV.", "Spin–orbit coupling, which is left out, narrows the least direct gap by 0.20 eV, and may move the onsets by as much.", "The onsets share the error of HSE06's gap. In our tests on crystals other than halides to which it gave 4 to 6 eV, HSE06 missed 14 measured band gaps by 0.4 eV on average, nearly always too narrow, and 28 edges of absorption by as much, either way."]}, "run_times": {"this_property": ["HSE06 single point with band energies (11 atoms, 3×3×3 k-mesh, bands at 7 k-points): 16 s on 16 vCPUs (Intel Xeon).", "r²SCAN single point with independent-particle optics (11 atoms, 80 k-points, 87 bands, k·p interpolation between the k-points): 46 s on 4 vCPUs (Intel Xeon).", "r²SCAN single point with independent-particle optics (11 atoms, 80 k-points, 1 k-point for the optics, 25 empty bands): 42 s on 4 vCPUs (Intel Xeon).", "Together these used 10 vCPU-minutes."]}}